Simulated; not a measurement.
{"formula": "Tl2Ni(CN)4", "space_group": "P2_1/c", "property": "Bader charges", "method": {"name": "r²SCAN, with Bader's analysis of the density", "program": "our DFT code", "known_error": "In our tests on over 100 crystals, our DFT code's and VASP's mean charges of an element differed by 0.01 e in the median, and by about 0.3 e at most, in perchlorates, where our DFT code's match a calculation with all the electrons."}, "notes": ["A Bader charge is not an oxidation state: in a salt it's usually smaller, and in an alloy it also counts how the atoms share the space.", "Our own script averages the atoms' charges, and gives any maximum of the density on a bond between two like atoms of a non-metal or metalloid to those atoms.", "The values leave out spin–orbit coupling.", "The remaining notes are on the crystal's structure and ground state.", "The gap in r²SCAN is typically 20 to 30% too narrow, by our tests.", "With spin–orbit coupling a gap in r²SCAN is usually too narrow, so it needn't be nearer the real one than the gap without."], "structure": {"cell": {"a": 6.222, "b": 7.143, "c": 9.762, "beta": 112.58}, "sites": [["Tl", "4e", 0.3046, 0.157, 0.5793], ["Ni", "2a", 0, 0, 0], ["C", "4e", 0.0041, 0.4998, 0.6896], ["C", "4e", 0.2521, 0.6586, 0.5605], ["N", "4e", 0.0077, 0.0005, 0.3097], ["N", "4e", 0.4102, 0.739, 0.1003]], "relaxed_in": "r²SCAN", "starting_structure": "a measured one from the Crystallography Open Database"}, "values": {"mean_charges_e": {"Tl": 0.82, "Ni": 0.72, "C": 0.84, "N": -1.44}, "mean_basin_volumes_Å3": {"Tl": 30.1, "Ni": 10.8, "C": 11.2, "N": 20.8}}, "ground_state": {"method": "r²SCAN", "program": "our DFT code", "energy_above_hull_meV_per_atom": 211, "magnetic_order": "none"}, "run_times": {"this_property": ["Our DFT code, r²SCAN single point with Bader charges (22 atoms, 90 k-points): 23 s on 16 vCPUs (AMD EPYC)."]}}